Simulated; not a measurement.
{"formula": "Cs2OsI2Cl4", "space_group": "I4/mmm", "property": "a calculation that gave no result", "of": {"calculation": "magnetocrystalline anisotropy", "settings": {"functional": "r2SCAN", "self-consistent": false}}, "method": {"name": "magnetocrystalline anisotropy, for the crystal as relaxed in r²SCAN+rVV10", "program": "dft"}, "notes": ["The remaining notes are on the crystal's structure and ground state.", "Without a U, the gap in r²SCAN+rVV10 of a compound with moments on an open d shell can be several times too narrow.", "The magnetic orders were compared without spin–orbit coupling, which is strong on Os, and can change which is lowest.", "r²SCAN+rVV10 can choose the wrong magnetic order, or give one to a crystal that really has none."], "caution": "The crystal's structure or ground state is in some doubt; see the notes after the results.", "structure": {"cell": {"a": 7.795, "c": 9.714}, "sites": [["Cs", "4d", 0, 0.5, 0.25], ["Os", "2a", 0, 0, 0], ["I", "4e", 0, 0, 0.2785], ["Cl", "8h", 0.2126, 0.2126, 0]], "relaxed_in": "r²SCAN+rVV10", "starting_structure": "a calculated one from the Alexandria database"}, "ground_state": {"method": "r²SCAN+rVV10", "program": "dft", "energy_above_hull_meV_per_atom": 28, "magnetic_order": "antiferromagnetic", "kind_of_order_is_decided_in_this_method": false}, "notes_on_the_results": {"notes": ["The anisotropy is not settled, since second variation couldn't be solved, and self-consistent runs alone aren't made for an order of so low a symmetry. The finest k-mesh has 30 points, with a smearing of 0.05 eV.", "The remaining notes are on the crystal's structure and ground state.", "The magnetic order is undecided, since the lowest states are too close to rank with confidence. The spins lie 7.3 Å or more apart and hardly couple, so they would be paramagnetic at all but the lowest temperatures.", "A distortion to a lower symmetry strains the crystal by up to 0.3%, which is averaged out in the structure that is given.", "By the formula's charges, its Os has four 5d electrons, and in an octahedron spin–orbit coupling usually leaves such an ion with no moment (J = 0). So the real crystal may well have no moments on Os, and no order of them. In our tests K₂OsBr₆ and Ba₂YIrO₆ kept their moments even with the coupling, though both are really non-magnetic (Warzanowski et al., doi:10.1103/PhysRevB.108.125120, 2023; and Hammerath et al., arXiv:1707.06027, 2017)."]}, "run_times": {"this_calculation": ["r²SCAN single point with force-theorem magnetic anisotropy, stopped by an error (18 atoms, 30 k-points, spin-polarised): 2.6 min on 16 vCPUs (Intel Xeon).", "r²SCAN single point (18 atoms, 30 k-points, spin-polarised): 45 s on 16 vCPUs (Intel Xeon).", "pymatgen, Ewald sums of magnetic dipoles: 1 s on 4 vCPUs (AMD EPYC).", "Together these used 54 vCPU-minutes."]}}